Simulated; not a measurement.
{"material": "amorphous Al₇₅Ti₂₅ oxide", "nominal_atomic_percent": {"Al": 28.57, "O": 61.9, "Ti": 9.52}, "how_its_cells_were_made": "The learned potential PET-MAD-S 1.6 cooled 6 melts of about 98 atoms (starting temperature 3100 to 3800 K) at 69 to 84 K/ps, with its pressure corrected to DFT's, to 45% of their starting temperature, and then to 300 K in a few ps. VASP, in r²SCAN+rVV10 without spin, then relaxed each glass's atoms and volume at 0 K. Springs kept the hot anions from pairing. So fast a quench leaves more disorder than a real glass has, and the composition may really crystallise or unmix.", "cells": 6, "density": {"method": "The volume that VASP's r²SCAN+rVV10 gave after the learned potential's quench.", "known_error": "It was 4% from the measured density (root mean square) in 45 oxide glasses and dense films.", "g_per_cm3": 3.45}, "thermal_conductivity": {"method": "Calculated by the harmonic theory of Allen and Feldman, in r²SCAN+rVV10 without spin, by our plane-wave PAW DFT code. That relaxed each cell's atoms again at its volume, to 0.003 eV/Å, and found its force constants by perturbation theory, at 500 eV and Γ. They were interpolated to 4×4×4 wavevectors, with the long-ranged forces of the Born charges. A mode's diffusivity sums its couplings to the others by the heat flux, and we gave that sum's delta function a Gaussian's standard deviation of 1.5 meV, which is four spacings of the lower half of the modes. The modes have Bose–Einstein statistics, and the structure is frozen at every temperature. Anharmonicity, the long free paths of sound waves, any electrons' heat and a film's interfaces are left out.", "known_error": "It usually reads low, and it failed its check on films. For about 55 bulk oxide glasses at room temperature, it gave a median 0.8 of the measured value, and 0.65 to 1.1 for eight in ten. About a quarter of those were measured as diffusivities, which we multiplied by our own heat capacities. For 19 oxide and nitride films the median was 0.8 too, but that range was 0.5 to 1.6, and it predicted the changes between one laboratory's films no better than assuming none. In–Zn and In–Ga–Zn oxides read 0.45 to 0.75, and no oxide of Hf or Zr could be checked. Other temperatures are nearly unchecked, and the cold values can be much lower still, as Si₃N₄'s was at 100 K.", "numerical_tests": "In tests on three to fourteen oxide cells each, other k-points, a higher cutoff or HSE06 moved the value at 300 K by under 2%. Twice the atoms moved Al₂O₃'s by 2%, and SiO₂'s by −1 ± 8%. VASP's force constants, with our own sum, agreed within 3% in two cells.", "cautions": ["Some of these results are doubtful; see the notes after them."], "at_300_k_w_per_m_k": 1.45, "its_standard_error_over_the_cells": 0.01, "by_cell_at_300_k_w_per_m_k": {"1": 1.48, "2": 1.45, "3": 1.47, "4": 1.43, "5": 1.41, "6": 1.45}, "thermal_diffusivity_at_300_k_mm2_per_s": 0.561, "by_temperature_w_per_m_k": {"100 K": 0.552, "150 K": 0.876, "200 K": 1.13, "250 K": 1.31, "300 K": 1.45, "400 K": 1.62, "500 K": 1.72, "600 K": 1.78}, "notes_on_the_results": {"cautions": ["In cell 1, some interpolated modes away from Γ are imaginary, and are left out.", "In cell 1, halving or doubling the Gaussian changes the value at 100 K by 12%."]}}, "minimum_thermal_conductivity": {"method": "Cahill and Pohl's formula, for comparison, with the speeds of sound from Voigt's averages of VASP's r²SCAN+rVV10 elastic constants. For those a learned potential proposed how the ions follow a strain.", "known_error": "For about 75 oxides and nitrides, the value at 300 K was a median 1.0 times the measured one, and 0.7 to 1.6 for eight in ten. Such cells' Young's moduli average about a fifth under the measured ones, so the speeds are probably a tenth low.", "longitudinal_and_transverse_speeds_km_per_s": [7.67, 4.14], "at_300_k_w_per_m_k": 1.4, "at_high_temperature_w_per_m_k": 1.8}, "thermodynamics": {"method": "Our harmonic sums over the same r²SCAN+rVV10 modes of our DFT code, at constant volume.", "known_error": "They weren't checked against measurements. They leave out anharmonicity, expansion, the glass transition and the configurational entropy.", "heat_capacity_j_per_g_k": {"100 K": 0.217, "150 K": 0.386, "200 K": 0.534, "250 K": 0.653, "300 K": 0.747, "400 K": 0.873, "500 K": 0.949, "600 K": 0.996}, "vibrational_entropy_at_300_k_j_per_k_and_mole_of_atoms": 13.8, "zero_point_energy_mev_per_atom": 86.9}, "vibrations": {"method": "Our sums over the same harmonic r²SCAN+rVV10 modes and Allen–Feldman diffusivities of our DFT code, with the cells pooled. A participation ratio is 1 where all atoms share a mode's energy equally.", "known_error": "They weren't checked against measurements. In four cells of various glasses, VASP's wavenumbers agreed within about 5 cm⁻¹ (root mean square). So small a cell describes the lowest band poorly, and overstates a localised mode's participation ratio.", "columns": ["per cent of the modes", "their mean diffusivity in mm²/s", "per cent of the conductivity at 300 K", "their mean participation ratio at Γ", "per cent of the infrared intensity at Γ, by the Born charges of every cell"], "by_wavenumber_per_cm": {"0 to 50": [0.2, 2.627, 1.8, null, 0.0], "50 to 100": [2.2, 1.201, 6.9, 0.29, 0.4], "100 to 150": [4.6, 0.797, 9.6, 0.44, 0.9], "150 to 200": [6.4, 0.688, 11.1, 0.47, 1.4], "200 to 250": [7.4, 0.633, 11.4, 0.48, 3.1], "250 to 300": [7.9, 0.61, 11.3, 0.49, 4.7], "300 to 350": [7.9, 0.582, 10.2, 0.49, 5.9], "350 to 400": [7.4, 0.558, 8.5, 0.5, 7.6], "400 to 450": [6.8, 0.525, 6.8, 0.49, 6.4], "450 to 500": [6.5, 0.482, 5.6, 0.46, 8.1], "500 to 550": [6.4, 0.432, 4.5, 0.45, 8.8], "550 to 600": [5.9, 0.373, 3.3, 0.42, 10.1], "600 to 650": [5.7, 0.329, 2.5, 0.39, 9.6], "650 to 700": [5.2, 0.298, 1.9, 0.36, 10.1], "700 to 750": [4.8, 0.288, 1.5, 0.32, 7.8], "750 to 800": [4.1, 0.284, 1.1, 0.29, 5.0], "800 to 850": [3.9, 0.269, 0.9, 0.24, 3.7], "850 to 900": [3.2, 0.278, 0.7, 0.2, 3.3], "900 to 950": [2.2, 0.252, 0.4, 0.13, 2.1], "950 to 1000": [1.1, 0.186, 0.1, 0.05, 1.0], "1000 to 1050": [0.1, 0.138, 0.0, 0.02, 0.2]}}, "dielectric_response": {"method": "Perturbation theory in r²SCAN+rVV10 by our DFT code, on a shifted 2×2×2 mesh, with the ions' part from the harmonic modes at Γ. One soft mode can dominate that part in a cell, so these are medians over every cell.", "known_error": "These weren't themselves checked against measurements. In 356 oxide cells both constants were a median 2% above those of a method in VASP, whose static constant erred by about 25% against measured oxides. That one was 1.6 to 1.8 times too high for five of nine films with much La or Zr, and only 0.4 to 0.6 of the four highest measured constants, those of Nb₂O₅, SrTa₂O₆, LaLuO₃ and a bismuth borate.", "electronic_dielectric_constant": 3.51, "static_dielectric_constant": 12.9, "mean_born_charges_e": {"Al": 2.96, "O": -2.03, "Ti": 4.36}}, "run_times": ["r²SCAN+rVV10 relaxation, perturbation theory with a field and Allen–Feldman sums in our DFT code, 6 runs (97 to 100 atoms): 320 to 409 s each on 16 vCPUs (AMD EPYC)."]}